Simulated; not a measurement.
{"formula": "LiMnPa2Se6", "space_group": "R3", "property": "band gap", "method": {"name": "HSE06, without phonons or spin–orbit coupling", "program": "dft", "known_error": "We have no test on such magnets, and in our tests on four magnetic dioxides of actinides HSE06 missed the measured gap by 0.3 eV on average."}, "notes": ["Whether the gap is direct is judged in the zone of the magnetic cell, which is twice as large as the crystal's primitive cell and folds its bands.", "HSE06 can hold up moments and open a false gap in a compound that is really a metal, as many with one d electron or a mixed valence are.", "HSE06 with spin–orbit coupling isn't set up here for magnets.", "Spin–orbit coupling, which is left out, splits a partly filled f shell, and may change this gap markedly.", "The remaining notes are on the crystal's structure and ground state.", "Few compounds of Pa have been made, so a missing competing phase is likelier than usual.", "A partly filled 5f shell has several states in r²SCAN, and a calculation can end in one that is up to 0.1 eV per atom above the lowest, with another gap and another ranking of the magnetic orders.", "r²SCAN puts the filled 5f levels of protactinium too high and the empty ones too low, so the real gap may be much wider than r²SCAN's.", "The ground state's band edges weren't searched for again with spin–orbit coupling, so its gap with that may be too wide. The ground state's two gaps alone don't show whether spin–orbit coupling has inverted the bands.", "r²SCAN+rVV10 can choose the wrong magnetic order, or give one to a crystal that really has none."], "caution": "The crystal's structure or ground state is in some doubt; see the notes after the results.", "structure": {"cell": {"a": 6.868, "c": 19.192}, "sites": [["Li", "3a", 0, 0, 0], ["Mn", "3a", 0, 0, 0.4895], ["Pa", "3a", 0, 0, 0.3068], ["Pa", "3a", 0, 0, 0.8114], ["Se", "9b", -0.0034, 0.3579, 0.2331], ["Se", "9b", 0.0163, 0.6683, 0.0687]], "relaxed_in": "r²SCAN+rVV10", "starting_structure": "a calculated one from the Alexandria database"}, "values": {"band_gap_eV": 1.99, "gap_type": "indirect, but nearly direct", "least_direct_gap_eV": 2.0, "band_gap_with_spin_orbit_eV": null}, "ground_state": {"method": "r²SCAN+rVV10", "program": "dft", "energy_above_hull_meV_per_atom": 83, "band_gap_eV": 0.36, "band_gap_with_spin_orbit_eV": 0.14, "magnetic_order": "antiferromagnetic"}, "notes_on_the_results": {"notes": ["The remaining notes are on the crystal's structure and ground state.", "The ground state's moments on protactinium are the spins alone, without the orbital moments that spin–orbit coupling brings. The real moments on protactinium, and their order, may be quite different, or they may vanish."]}, "run_times": {"this_property": ["HSE06 single point with band energies (20 atoms, 16 k-points, bands at 2 k-points, spin-polarised): 15 min on 16 vCPUs (Intel Xeon).", "HSE06 single point with band energies (20 atoms, 16 k-points, bands at 2 k-points, spin-polarised): 5.7 min on 32 vCPUs (Intel Xeon).", "PBEsol+U single point, 2 runs (20 atoms, 16 k-points, spin-polarised): 21 s to 1.8 min each on 4 vCPUs (Intel Xeon).", "PBEsol+U search for the lowest filling of the orbitals (20 atoms, 16 k-points, spin-polarised, light settings): 42 s on 4 vCPUs (Intel Xeon).", "Together these used 7.1 vCPU-hours."]}}